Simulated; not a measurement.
{"formula": "Pb3SnTe4", "space_group": "P4/mmm", "property": "shifts of the vibrations at Γ with pressure", "method": {"name": "harmonic modes at Γ, from force constants by displacements in r²SCAN+rVV10, in cells with 2% less and more volume, with the shape and atoms relaxed", "program": "The DFT code, with our own scripts for the modes and their slopes", "known_error": "In our tests on 14 insulators without moments, half of 62 measured slopes, all under 10 cm⁻¹ per GPa, were met within 0.4, and nine in ten within 1.1."}, "notes": ["A Grüneisen parameter is −d ln ν/d ln V, and a slope is that times the frequency over the bulk modulus, both at zero pressure and 0 K.", "A line whose frequency is imaginary or zero is given no shift.", "Under 50 cm⁻¹ neither a Grüneisen parameter nor a slope counts as a value, since a small error in the forces can change them much.", "In our tests, two codes' Grüneisen parameters differed by up to 0.15 for lines above 170 cm⁻¹, and mostly by up to 0.4 for those from 90 to 150, and none under 90 was compared. For a line near 90 cm⁻¹ that pressure softens fast, they were −5.9 and −4.4.", "Polar modes are taken at their transverse frequencies.", "A negative frequency is an imaginary one.", "The vibrations are calculated without spin–orbit coupling, which can shift them with such heavy atoms.", "The remaining notes are on the crystal's structure and ground state.", "Without spin–orbit coupling, the gap in r²SCAN+rVV10 of a compound of Pb, Bi or Po can be far wider than the real one, as it is in PbTe and Bi₂Te₃.", "With spin–orbit coupling a gap in r²SCAN+rVV10 is usually too narrow, so it needn't be nearer the real one than the gap without."], "caution": "Some of these results are doubtful; see the notes after them.", "values": {"highest_mode_slope_cm-1_per_GPa": null, "highest_mode_gruneisen_parameter": null, "least_gruneisen_parameter_of_modes_from_50_cm-1": null, "modes": [{"frequency_cm-1": -40, "symmetry": "Eu", "allowed_in": "infrared", "gruneisen_parameter": null, "slope_cm-1_per_GPa": null, "kinetic_energy_and_motion": "Sn 56%, Te 42%"}, {"frequency_cm-1": -6, "symmetry": "A2u", "allowed_in": "infrared", "gruneisen_parameter": null, "slope_cm-1_per_GPa": null, "kinetic_energy_and_motion": "Te 53%, Pb 33%"}, {"frequency_cm-1": 24, "symmetry": "Eg", "allowed_in": "Raman", "gruneisen_parameter": null, "slope_cm-1_per_GPa": null, "kinetic_energy_and_motion": "Pb 78%, Te 22%"}, {"frequency_cm-1": 25, "symmetry": "Eu", "allowed_in": "infrared", "gruneisen_parameter": null, "slope_cm-1_per_GPa": null, "kinetic_energy_and_motion": "Pb 75%, Te 22%"}, {"frequency_cm-1": 29, "symmetry": "Eu", "allowed_in": "infrared", "gruneisen_parameter": null, "slope_cm-1_per_GPa": null, "kinetic_energy_and_motion": "Pb 35%, Te 34%, Sn 31%"}, {"frequency_cm-1": 37, "symmetry": "A2u", "allowed_in": "infrared", "gruneisen_parameter": null, "slope_cm-1_per_GPa": null, "kinetic_energy_and_motion": "Pb 75%, Te 16%"}, {"frequency_cm-1": 55, "symmetry": "Eu", "allowed_in": "infrared", "gruneisen_parameter": null, "slope_cm-1_per_GPa": null, "kinetic_energy_and_motion": "Te 78%, Pb 22%"}, {"frequency_cm-1": 67, "symmetry": "Eg", "allowed_in": "Raman", "gruneisen_parameter": null, "slope_cm-1_per_GPa": null, "kinetic_energy_and_motion": "Te 78%, Pb 22%"}, {"frequency_cm-1": 70, "symmetry": "Eu", "allowed_in": "infrared", "gruneisen_parameter": null, "slope_cm-1_per_GPa": null, "kinetic_energy_and_motion": "Te 84%, Pb 16%"}, {"frequency_cm-1": 72, "symmetry": "A1g", "allowed_in": "Raman", "gruneisen_parameter": null, "slope_cm-1_per_GPa": null, "kinetic_energy_and_motion": "Pb 91%"}, {"frequency_cm-1": 77, "symmetry": "A2u", "allowed_in": "infrared", "gruneisen_parameter": null, "slope_cm-1_per_GPa": null, "kinetic_energy_and_motion": "Te 90%"}, {"frequency_cm-1": 80, "symmetry": "A2u", "allowed_in": "infrared", "gruneisen_parameter": null, "slope_cm-1_per_GPa": null, "kinetic_energy_and_motion": "Sn 56%, Pb 29%"}, {"frequency_cm-1": 99, "symmetry": "A1g", "allowed_in": "Raman", "gruneisen_parameter": null, "slope_cm-1_per_GPa": null, "kinetic_energy_and_motion": "Te 91%"}, {"frequency_cm-1": 110, "symmetry": "A2u", "allowed_in": "infrared", "gruneisen_parameter": null, "slope_cm-1_per_GPa": null, "kinetic_energy_and_motion": "Te 85%"}], "bulk_modulus_GPa": 45, "percent_change_of_axes_for_1_percent_of_volume": {"a": 0.33, "c": 0.34}}, "structure": {"cell": {"a": 4.563, "c": 12.904}, "sites": [["Pb", "1a", 0, 0, 0], ["Pb", "2h", 0.5, 0.5, 0.2508], ["Sn", "1b", 0, 0, 0.5], ["Te", "1c", 0.5, 0.5, 0], ["Te", "1d", 0.5, 0.5, 0.5], ["Te", "2g", 0, 0, 0.2534]], "relaxed_in": "r²SCAN+rVV10", "starting_structure": "a calculated one from the Materials Project"}, "ground_state": {"method": "r²SCAN+rVV10", "program": "dft", "energy_above_hull_meV_per_atom": 5, "magnetic_order": "none"}, "notes_on_the_results": {"notes": ["In frozen waves, with the same functional and other k-points, the mode nearest to the one at 6i cm⁻¹ lies at 13, so that frequency is doubtful.", "An imaginary frequency means that in r²SCAN+rVV10 the crystal would distort along that vibration. Moving the atoms along the vibration at 40i cm⁻¹ would lower the space group to Amm2 or Pmm2, or further, depending on how its components are combined.", "No shift counts as a value, since the structure is unstable as calculated.", "Its harmonic spectrum, by frozen waves, has a mode of 37i cm⁻¹ at Γ, so the crystal may distort at 0 K, and all of this is for the undistorted structure."]}, "run_times": {"this_property": ["r²SCAN+rVV10 relaxation in a fixed cell, 5 runs (8 atoms, 128 k-points): from 5 s to 7 s (both of those: 3 steps) on 16 vCPUs (AMD EPYC), summing to 31 s.", "r²SCAN+rVV10 finite-difference Γ-point phonons with their ground state, 3 runs (8 atoms, 128 k-points): 46 to 52 s each on 16 vCPUs (AMD EPYC), summing to 2.5 min.", "Together these used 47 vCPU-minutes."]}}